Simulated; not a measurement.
{"molecule": "InMe(PH3)", "what": "The cross section and rate for the ionisation of methyl(phosphine)indium by electrons, with its polarisability, in the gas", "formula": "CH6InP", "ligands": {"Me": "methyl", "PH3": "phosphine"}, "about": "Each species is calculated as one molecule in vacuum, in its lowest form found. Molecules are chosen to fill series, and some have never been made.", "series": ["The ions of MMe(PH3), in the gas", "The ions of In(PH3)X, in the gas", "The ions of InMeL (L neutral), in the gas", "The ions of InMeₙ(PH3), in the gas"], "method": {"structure": "The lowest form found of the neutral, a singlet, from starts that the learned potential OrbMol-v2 proposed. It was relaxed in ωB97X-D3(BJ), in PySCF.", "cross_section": "The binary-encounter-Bethe (BEB) model of Kim and Rudd (Phys. Rev. A 50, 3954), a formula with no fitted constant, on the binding and kinetic energies of Hartree–Fock orbitals from PySCF 2.15.1. Those are in def2-TZVP. The level with the largest share (97%) of the orbital that ωB97X-D3(BJ)'s ion lacks is moved to ωB97M-V's vertical ionisation energy, as is any that lies above that, and the others keep Hartree–Fock's energies, which are often too deep. The rates depend strongly on those levels, so they're rougher than the peak. It's the total over all the ions that a collision gives, but leaves out excitation followed by autoionisation. Orbitals of like energies are listed together. Atoms beyond Ne have that basis uncontracted, and SBKJC core potentials, after Huo and Kim (Chem. Phys. Lett. 319, 576). Ionisation from those cores is left out.", "on_G₀W₀'s_levels": "The same sum, on ωB97X-D3(BJ)'s orbitals in that basis, with their binding energies from PySCF's G₀W₀ (density-fitted, by analytic continuation), and with no level moved. Each estimates a band of the photoelectron spectrum, without spin–orbit coupling, though beyond about 20 eV a real band often breaks up into satellites. Levels that DFT puts deeper than 40 eV only keep DFT's energies, and are marked so. A level's make-up is Löwdin's, in the free atoms' orbitals.", "dipole_and_polarisability": "ωB97M-V without its VV10 term, in PySCF, with all electrons in x2c-TZVPPall and diffuse functions. The polarisability is the electronic part alone, from the dipole in small static fields."}, "checks_against_measurements": ["On 13 measured peak cross sections of main-group molecules (etchants, CO2 and halides of Si, Ga, Ge and Sn), BEB on Hartree–Fock's levels is off by a mean of 1.54 Å² (20.6%), and it misses the limits that were set beforehand (20% in values, 50% in their differences, and 85% of those with the right sign). Its mean signed error is -9.8%, and its largest is 3.71 Å². Its differences between related molecules are 38% off, and 10 of the 11 that are clearly not zero have the right sign. On those 13, BEB on G₀W₀'s levels is off by 22.7%, and misses the limits too. On 7 more (alcohols, oxides of nitrogen and C2H2), which are too few to judge, the two are off by 12.5% and 20.6%, or 16.1% and 19.5% with a rough value for SiMe4.", "The rates, and the cross sections away from the peak, aren't checked.", "On 240 measured photoelectron bands up to 20 eV, of 50 small closed-shell molecules with no metal (matched in order), G₀W₀ is off by a mean of 0.24 eV (1.6%) and at most 1.0 eV, which passes the limit of 3% that was set beforehand. On 58 measured first bands of closed shells, many with heavy atoms, G₀W₀ is off by a mean of 0.15 eV (1.3%) and at most 0.5 eV, which passes the limit of 3% that was set beforehand. Radicals' aren't checked.", "On 16 measured polarisabilities (of hydrides, halides, three metallocenes and OsO4), ωB97M-V is off by a mean of 0.31 Å³ (3.6%), which passes the limit of 6% that was set beforehand, as do its trends. It had no case like this one, so this counts as unchecked."], "vertical_ionisation_energy_eV": {"ωB97M-V": 7.16, "PBE0-D3(BJ)": 7.01, "r²SCAN-D4": 6.98, "B2GP-PLYP-D3(BJ)": 7.1, "CCSD(T)": 7.19}, "Hartree–Fock_orbitals_[binding_eV,kinetic_eV,electrons]": [[7.0, 20.6, 2, "moved to the ionisation energy"], [10.4, 20.3, 2], [12.6, 17.2, 2], [14.0, 24.8, 4], [14.9, 16.9, 4], [23.7, 21.3, 2], [24.1, 27.7, 2], [26.8, 121.2, 10], [96.3, 89.6, 6], [143.6, 59.8, 2], [304.0, 436.0, 2]], "BEB_cross_section_Å²": {"8 eV": 0.324, "10 eV": 1.09, "12 eV": 1.97, "15 eV": 3.5, "20 eV": 6.45, "30 eV": 9.97, "50 eV": 12.5, "70 eV": 12.7, "100 eV": 12.0, "200 eV": 9.3, "500 eV": 5.43, "1000 eV": 3.3}, "its_peak": {"eV": 64, "Å²": 12.8}, "BEB_rate_coefficient_for_Maxwellian_electrons_m³_per_s": {"kT = 2 eV": {"value": 1.2e-15, "with_the_methods'_highest_and_lowest_ionisation_energies": [1.2e-15, 1.4e-15]}, "kT = 3 eV": {"value": 6.1e-15, "with_the_methods'_highest_and_lowest_ionisation_energies": [6e-15, 6.5e-15]}, "kT = 5 eV": {"value": 2.7e-14, "with_the_methods'_highest_and_lowest_ionisation_energies": [2.7e-14, 2.9e-14]}, "kT = 10 eV": {"value": 1.1e-13, "with_the_methods'_highest_and_lowest_ionisation_energies": [1.1e-13, 1.1e-13]}}, "on_G₀W₀'s_levels": {"G₀W₀_levels_[binding_eV,kinetic_eV,electrons,make-up]": [[7.2, 23.9, 2, "33% C 2p, 32% In 5s"], [10.2, 19.7, 2, "47% P 3p"], [12.1, 18.0, 2, "42% In 5s, 25% C 2p"], [13.0, 25.3, 4, "54% C 2p, 40% H 1s"], [14.3, 16.8, 4, "50% H 1s, 44% P 3p"], [20.8, 41.5, 2, "42% C 2s, 38% H 1s"], [21.4, 12.8, 2, "53% P 3s, 37% H 1s"], [23.5, 118.8, 10, "97% In 4d"], [84.1, 89.9, 6, "100% In 4p", "DFT's"], [127.2, 60.5, 2, "100% In 4s", "DFT's"], [278.1, 435.5, 2, "99% C 1s", "DFT's"]], "BEB_cross_section_Å²": {"8 eV": 0.297, "10 eV": 1.0, "12 eV": 1.9, "15 eV": 3.75, "20 eV": 6.87, "30 eV": 10.8, "50 eV": 13.6, "70 eV": 13.8, "100 eV": 13.0, "200 eV": 10.1, "500 eV": 5.88, "1000 eV": 3.57}, "its_peak": {"eV": 63, "Å²": 13.8}, "BEB_rate_coefficient_for_Maxwellian_electrons_m³_per_s": {"kT = 2 eV": 1.2e-15, "kT = 3 eV": 6.2e-15, "kT = 5 eV": 2.9e-14, "kT = 10 eV": 1.2e-13}, "agreement": "Its first level, at 7.16 eV, is within 1% of ωB97M-V's vertical ionisation energy without its spin–orbit shift. Its peak is 8% above that on Hartree–Fock's levels, and its rate at kT = 3 eV is 1% above theirs."}, "in_ωB97M-V": {"dipole_moment_D": 1.72, "mean_polarisability_Å³": 14.8}, "atoms_in_ωB97X-D3(BJ)_Å": "In 0.000 0.000 0.000; C -1.869 0.978 0.793; H -2.720 0.879 0.108; H -2.158 0.507 1.739; H -1.727 2.047 0.991; P -0.870 2.250 -2.118; H -1.151 3.465 -1.457; H -2.205 1.992 -2.498; H -0.485 2.839 -3.344", "run_times": ["ωB97X-D3(BJ) relaxations of a neutral species, with its vibrations, and its single points in four functionals and with spin–orbit coupling, and its ions at that structure, its Hartree–Fock orbitals and its dipole in small fields, in PySCF (9 atoms): 635 s on 4 vCPUs (AMD EPYC).", "ωB97X-D3(BJ) single points of a neutral and its cation, with the neutral's Hartree–Fock orbitals and G0W0 levels, in PySCF (9 atoms): 52 s on 4 vCPUs (AMD EPYC)."]}